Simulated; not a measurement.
{"formula": "Sc2RhPt", "space_group": "Fm-3m", "property": "Bader charges", "method": {"name": "r²SCAN, with Bader's analysis of the density", "program": "our DFT code", "known_error": "In our tests on over 100 crystals, our DFT code's and VASP's mean charges of an element differed by 0.01 e in the median, and by about 0.3 e at most, in perchlorates, where our DFT code's match a calculation with all the electrons."}, "notes": ["A Bader charge is not an oxidation state: in a salt it's usually smaller, and in an alloy it also counts how the atoms share the space.", "Our own script averages the atoms' charges, and gives any maximum of the density on a bond between two like atoms of a non-metal or metalloid to those atoms.", "Electrons between the atoms, as in an electride, count as an atom's unless the density has a maximum there.", "The values leave out spin–orbit coupling."], "caution": "The crystal's structure or ground state is in some doubt; see the notes after the results.", "values": {"mean_charges_e": {"Sc": 1.63, "Rh": -1.38, "Pt": -1.89}, "mean_basin_volumes_Å3": {"Sc": 10.1, "Rh": 22.6, "Pt": 25.8}}, "structure": {"cell": {"a": 6.496}, "sites": [["Sc", "8c", 0.25, 0.25, 0.25], ["Rh", "4a", 0, 0, 0], ["Pt", "4b", 0.5, 0.5, 0.5]], "relaxed_in": "r²SCAN", "starting_structure": "a calculated one from the Alexandria database"}, "ground_state": {"method": "r²SCAN", "program": "our DFT code", "energy_above_hull_meV_per_atom": 21, "magnetic_order": "none"}, "notes_on_the_results": {"notes": ["The remaining notes are on the crystal's structure and ground state.", "Another structure of this formula, one from Alexandria in space group P4/mmm, lies 6 meV per atom below the crystal."]}, "run_times": {"this_property": ["Our DFT code, r²SCAN single point with Bader charges (4 atoms, 15×15×15 k-mesh): 11 s on 4 vCPUs (AMD EPYC)."]}}